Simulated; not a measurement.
{"formula": "PdAlCr4S8", "space_group": "I-4m2", "property": "relaxed structure and formation energy", "method": {"name": "r²SCAN", "program": "dft", "known_error": "On compounds other than oxides and halides in our tests, it missed measured formation enthalpies by 0.06 eV per atom and volumes by 1.6% on average. Its competing phases and elements may have used any of our builds. Put on one zero, their energies agreed within 0.13 meV per atom in nine of ten, but about one magnetic run in fifty ended in another state."}, "notes": ["A learned potential took the relaxation's first steps, and DFT finished it. No distortion of lower symmetry was looked for, except any that an order of spins or orbitals brings, so the crystal may be unstable against one.", "The hull is built from a list of measured and predicted phases of these elements, in the same method. Most of those were relaxed by a learned potential and then loosely by DFT, which in a few left the potential's cell as it was.", "In our tests the cohesive energies of 22 transition metals missed by 0.4 eV per atom on average, and a compound carries its elements' errors in proportion.", "A label such as S1 counts that element's sites, in the structure's order.", "Its gap is called direct or indirect in the zone of the magnetic cell, which is twice as large as the crystal's primitive cell and folds its bands.", "r²SCAN can choose the wrong magnetic order, or give one to a crystal that really has none."], "caution": "Some of these results are doubtful; see the notes after them.", "structure": {"cell": {"a": 7.176, "c": 9.675}, "sites": [["Pd", "2a", 0, 0, 0], ["Al", "2c", 0, 0.5, 0.25], ["Cr", "8i", 0.2609, 0, 0.3715], ["S", "8i", 0.2303, 0, 0.6222], ["S", "8i", 0.2793, 0, 0.1245]], "relaxed_in": "r²SCAN", "before_relaxation": {"source": "a guess, made by putting other elements into another crystal's structure, and relaxing or resizing it with learned potentials", "space_group": "F-43m", "cell": {"a": 10.005}, "sites": [["Pd", "4a", 0, 0, 0], ["Al", "4c", 0.25, 0.25, 0.25], ["Cr", "16e", 0.6282, 0.6282, 0.6282], ["S", "16e", 0.3818, 0.3818, 0.3818], ["S", "16e", 0.8633, 0.8633, 0.8633]]}}, "values": {"formation_energy_eV_per_atom": -1.001, "energy_above_hull_meV_per_atom": 15, "cohesive_energy_eV_per_atom": 4.24, "band_gap_eV": 0.44, "gap_is_direct": true, "least_direct_gap_eV": 0.44, "density_g_per_cm3": 3.99, "volume_Å3_per_atom": 17.79, "magnetic_order": "antiferromagnetic", "kind_of_order_is_decided_in_this_method": true, "net_moment_μB_per_formula_unit": 0.0, "dimensions_of_bonding": 3, "is_polar": false, "nearest_neighbours_Å": {"Al–S": 2.3, "Cr–S": 2.34, "Pd–S": 2.34}, "neighbours": {"Pd": "4 S at 2.34 Å [PdS₄ tetrahedron, angles 105 to 118°]", "Al": "4 S at 2.30 Å [AlS₄ tetrahedron, angles 107 to 115°]", "Cr": "6 S at 2.34 to 2.50 Å [CrS₆ octahedron, angles 83 to 96°]", "S1": "1 Al at 2.30 Å and 3 Cr (1 at 2.44 and 2 at 2.50 Å)", "S2": "3 Cr (2 at 2.34 and 1 at 2.39 Å) and 1 Pd at 2.34 Å"}, "shortest_distances_of_other_pairs_Å": {"Cr–Cr": 3.38}, "lowest_mixture_of_other_formulas": [{"formula": "Cr2S3", "space_group": "R-3", "share_of_atoms": 0.561, "formation_energy_eV_per_atom": -1.044, "structure_is_from": "the Materials Project"}, {"formula": "AlCrS3", "space_group": "Pnma", "share_of_atoms": 0.306, "formation_energy_eV_per_atom": -1.166, "structure_is_by_analogy": true}, {"formula": "PdS", "space_group": "P4_2/m", "share_of_atoms": 0.102, "formation_energy_eV_per_atom": -0.467, "structure_is_from": "the Materials Project"}, {"formula": "Pd2Al", "space_group": "Pnma", "share_of_atoms": 0.031, "formation_energy_eV_per_atom": -0.828, "structure_is_from": "the Materials Project"}], "energy_above_that_mixture_meV_per_atom": 15}, "notes_on_the_results": {"notes": ["The crystal's relaxation began in space group F-43m with 14 atoms in the primitive cell, and didn't keep that symmetry.", "Through its 4 S, Pd shares corners with 12 Cr. Through its 4 S, Al shares corners with 12 Cr. Through its 6 S, Cr shares edges with 6 Cr, and corners with 3 Pd and 3 Al.", "The formation energy is relative to fcc Pd (ferromagnetic in r²SCAN, unlike the real metal; the moments lower that metal by about 10 meV per Pd atom), fcc Al, antiferromagnetic bcc Cr and orthorhombic S₈.", "No other structure of this formula was found to lie lower.", "Against the structure on which the magnetic orders were first compared, the lowest one's relaxation strains the crystal by up to 3.4% and shifts atoms by up to 0.13 Å.", "Without a U, the gap in r²SCAN of a compound with moments on an open d shell can be several times too narrow."]}, "run_times": {"relaxation_and_ground_state": ["The learned potential PET-OMat, first guess at the structure, which DFT may not use (14 atoms): 8 s on 4 vCPUs (Intel Xeon).", "r²SCAN single point (14 atoms, 4×4×4 k-mesh, spin-polarised): 26 s on 4 vCPUs (AMD EPYC).", "r²SCAN relaxation, 5 runs (spin-polarised): from 15 s (14 atoms, 6×6×6 k-mesh, 5 steps) to 78 s (28 atoms, 72 k-points, 8 steps) on 16 vCPUs (AMD EPYC), summing to 3.6 min.", "r²SCAN single point, 18 runs (14 atoms): from 9 s (5×5×5 k-mesh, light settings) to 47 s (4×4×4 k-mesh, spin-polarised, light settings) on 4 vCPUs (AMD EPYC), summing to 7.2 min.", "r²SCAN single point, 16 runs (28 atoms, spin-polarised): from 11 s to 36 s (both of those: 64 k-points, light settings) on 16 vCPUs (AMD EPYC), summing to 5.6 min.", "r²SCAN single point with band energies, 2 runs (28 atoms, 72 k-points, spin-polarised): 20 s (bands at 3 k-points) and 48 s (bands at 39 k-points) on 16 vCPUs (AMD EPYC).", "Together these used 3.3 vCPU-hours."]}}